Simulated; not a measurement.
{"formula": "MnFeOTe", "space_group": "P2_1/m", "property": "magnetocrystalline anisotropy and orbital moments", "method": {"name": "r²SCAN with spin–orbit coupling, in the projected form, by second variation, summed by tetrahedra, without the spins' canting", "program": "dft", "known_error": "On 20 ferromagnetic metals in our tests, given their measured structures and orders, it had the measured easy direction for 16 and the anisotropy constant within a factor of two for 10, but another order can reverse its sign. r²SCAN has no unique form for spins that can tilt. On 60 random magnets with small cells, in the DFT code but with smearing, older PAW data and coarser k-meshes, the spin–orbit part in its multicollinear form, which we trust less, differed from the projected form's by a median of 21%, and had the other sign for 6."}, "notes": ["In the calculated order, spins are parallel out to 2.58 Å, and opposed in all of the Fe–Mn pairs at 2.89 Å and in none of the Mn–Mn pairs at 3.04 Å. The real crystal's pattern can be another.", "An element's sites are numbered as they come in the structure.", "The remaining notes are on the crystal's structure and ground state.", "r²SCAN can give a metal moments that are too large, or that the real one lacks, and can choose the wrong order.", "r²SCAN puts the magnetic metals Cr, Fe and Co too low in energy beside many of their compounds, so this crystal's energy above the hull may be too high."], "caution": "The crystal's structure or ground state is in some doubt; see the notes after the results.", "values": {"anisotropy_constant_MJ_per_m3": 1.22, "anisotropy_energy_meV_per_magnetic_atom": 0.29, "easy_axis": "[1 0 0.13]", "hard_axis": "[103]", "direction_is_clear_of_the_k_point_error": true, "spin_magnetisation_T": 0.19, "orbital_moments_μB": {"spins along [1 0 0.13]": {"Mn": -0.003, "Fe": 0.072, "Te": -0.004}, "spins along b": {"Mn": 0.013, "Fe": 0.065, "Te": 0.009}}}, "structure": {"cell": {"a": 6.141, "b": 3.906, "c": 7.015, "beta": 115.27}, "sites": [["Mn", "2e", 0.0414, 0.25, 0.1783], ["Fe", "2e", 0.5801, 0.25, 0.6313], ["O", "2e", 0.9008, 0.25, 0.8481], ["Te", "2e", 0.6506, 0.25, 0.2846]], "relaxed_in": "r²SCAN", "starting_structure": "a calculated one from the Open Quantum Materials Database"}, "ground_state": {"method": "r²SCAN", "program": "dft", "energy_above_hull_meV_per_atom": 89, "magnetic_order": "ferrimagnetic"}, "notes_on_the_results": {"notes": ["Spin–orbit coupling is added to the collinear state by second variation. In r²SCAN the spin moments within atomic spheres are Mn 3.83, Fe −2.88, Te −0.04 μB. The magnetic atoms are taken to be those of Mn and Fe.", "The easiest direction is [1 0 0.13]. Spins along b cost 0.291 meV per magnetic atom more, and along [103], the hardest, 1.087. The barrier between the first two is K = 1.22 MJ/m³, to within about 0.19 from the k-points and how they are summed.", "In meV per magnetic atom, the energy along b less that along [1 0 0.13] is made of +0.47 from spin–orbit coupling in second variation with smearing, −0.09 from removing the smearing and −0.09 from the dipolar fields between the atoms (without a sample's shape). Half the change in each element's spin–orbit energy is Mn −0.05, Fe +0.14, O +0.00, Te +0.23. That splits what two elements cause together equally between them, and would add up to the first part if second order were exact.", "Orbital moments are means over a site's atoms, projected on orthogonalised (Löwdin) atomic orbitals, in second variation, and positive where parallel to the atom's spin.", "The anisotropy field 2|K|/M would be 16.4 T and the hardness 6.62, but no field, magnetic hardness or energy product is given as a value where μ₀M is under 0.2 T.", "The dipolar part is summed over the spin density of the run without spin–orbit coupling. It leaves out each atom's field on itself, taking an atom to be all the points that lie nearest to it. With touching spheres as the atoms, it would be −0.072 meV per magnetic atom, in place of −0.091.", "In its projected form, r²SCAN sees the spin density only along the direction that is being tested, so a tilt of the spins away from that direction has no exchange field. Symmetry lets the spins cant when they lie along some of these directions. The projected form leaves out the energy of that canting, which can exceed the whole anisotropy, and reverse its sign.", "The finest k-mesh has 7,776 points. The directions' energies are summed on it by tetrahedra, which have no smearing but converge more slowly with the k-mesh. The density, the spin and orbital moments and the elements' shares have a Gaussian smearing of 0.1 eV. The PAW data and the cutoff, of 594 eV, are the defaults of the DFT code.", "The anisotropy is for 0 K, and includes the dipolar energy. We haven't tested the orbital moments against measurements. The anisotropy belongs to the distorted crystal, and can be quite different in space group P4/nmm, with which the relaxation began.", "The remaining notes are on the crystal's structure and ground state.", "The crystal's relaxation moved far from the starting structure.", "The crystal's relaxation began in space group P4/nmm with 8 atoms in the primitive cell, and didn't keep that symmetry."]}, "run_times": {"this_property": ["r²SCAN single point (8 atoms, 288 k-points, spin-polarised): 22 s on 8 vCPUs (Intel Xeon).", "NumPy and SciPy, dipolar sum over the spin density: 3 s on 8 vCPUs (Intel Xeon).", "r²SCAN single point with force-theorem magnetic anisotropy, continued from the converged state, 2 runs (8 atoms, 288 k-points, spin-polarised): 3.2 min (2,304-point k-mesh for the non-self-consistent bands) and 7.8 min (7,776-point k-mesh for the non-self-consistent bands) on 8 vCPUs (Intel Xeon).", "Together these used 92 vCPU-minutes."]}}